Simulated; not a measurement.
{"formula": "Rh2Pd4Pt5", "space_group": "C2/m", "property": "plasma frequency and Fermi velocity", "method": {"name": "r²SCAN", "program": "The DFT code and BoltzTraP2 26.3.1", "known_error": "In our tests on 28 metals, its plasma frequencies missed the measured ones by 13% in the median and were mostly too high, most of all in the magnets Fe and FeSn, at 1.7 and 2.6 times the measured."}, "notes": ["BoltzTraP2 interpolated the bands from 7948 irreducible k-points. The sums over the Fermi surface are at 300 K, without spin–orbit coupling. The plasma frequency is Drude's, unscreened. All electrons are taken to have one mean free path λ, which isn't calculated. Correlations that make electrons heavier are left out.", "These are the figures of the magnetic order that is given, and can change much with that order.", "The remaining notes are on the crystal's structure and ground state.", "The magnetic orders were compared without spin–orbit coupling, which is strong on Rh, and can change which is lowest.", "r²SCAN can give a metal moments that are too large, or that the real one lacks, and can choose the wrong order."], "caution": "Some of these results are doubtful; see the notes after them.", "values": {"plasma_frequency_eV": 4.8, "rms_fermi_velocity_1e5_m_per_s": 3.41, "resistivity_times_mean_free_path_1e-16_ohm_m2": 8.89, "lowest_plasma_frequency_eV": 4.41, "highest_plasma_frequency_eV": 4.99, "resistivity_times_mean_free_path_along_best_axis_1e-16_ohm_m2": 8.28, "resistivity_times_mean_free_path_along_worst_axis_1e-16_ohm_m2": 10.1, "spin_polarisation_of_current_percent": 21}, "structure": {"cell": {"a": 8.708, "b": 3.91, "c": 10.025, "beta": 105.42}, "sites": [["Rh", "4i", 0.0915, 0, 0.6328], ["Pd", "4i", 0.1819, 0, 0.2742], ["Pd", "4i", 0.4537, 0, 0.1856], ["Pt", "2a", 0, 0, 0], ["Pt", "4i", 0.2733, 0, 0.9094], ["Pt", "4i", 0.3651, 0, 0.5446]], "relaxed_in": "r²SCAN", "starting_structure": "a calculated one from the Alexandria database"}, "ground_state": {"method": "r²SCAN", "program": "dft", "energy_above_hull_meV_per_atom": 20, "magnetic_order": "ferromagnetic"}, "notes_on_the_results": {"notes": ["The plasma frequency is 4.99 eV along b, 4.97 at 6° from the normal to the ab plane and 4.41 at 6° from a, with a root mean square of 4.80.", "The resistivity times λ is 8.28 × 10⁻¹⁶ Ω m² along b, 8.51 at 16° from the normal to the ab plane and 10.1 at 16° from a, with a harmonic mean of 8.89.", "The mean plasma frequency is 3.74 eV for the majority spin and 3.01 eV for the minority spin, which add in squares. In these sums the two spins have 0.50 and 0.63 states per eV and atom, with root-mean-square velocities of 3.99 and 2.87 × 10⁵ m/s. With one relaxation time, the current's spin polarisation is 21%, in favour of the majority spin.", "These figures aren't quite converged: between the two densest k-meshes that were used, the lowest, the middle and the highest plasma frequency differ by 0.18, 0.18 and 0.13 eV, and their root mean square by 3%."]}, "run_times": {"this_property": ["r²SCAN single point with band energies, 41 runs (11 atoms, 784 k-points, spin-polarised): from 28 s (bands at 196 k-points) to 2.0 min (bands at 361 k-points) on 16 vCPUs, summing to 40 min.", "BoltzTraP2, band interpolation and Boltzmann transport, 4 runs (11 atoms): from 12 s (23 bands, 138 irreducible k-points) to 78 s (24 bands, 2,993 irreducible k-points) on 4 vCPUs (AMD EPYC), summing to 2.5 min.", "BoltzTraP2, band interpolation and Boltzmann transport (11 atoms, 24 bands, 7,948 irreducible k-points): 3.2 min on 32 vCPUs (AMD EPYC).", "Together these used 12 vCPU-hours."]}}